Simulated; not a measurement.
{"formula": "YAgTe2", "space_group": "P-42_1m", "property": "point defect", "of": {"defect": "Sr on Ag's site"}, "method": {"name": "r²SCAN+rVV10 supercell at one k-point, searched from several starting structures in PBEsol, corrected for its size, and set against HSE06's band edges", "program": "VASP 6.6.1, with our DFT code for the band edges and the permittivity, and pydefect 0.10.1 for the correction", "known_error": "Twenty donors' levels were 0.15 eV from measured ones on average, but the seven deeper than 0.1 eV were 0.4 off and the worst 1.4; formation energies were 0.5 eV off for Schottky and Frenkel pairs, nearly all in halides, and a like calculation of neutral oxygen vacancies was 0.8 eV off."}, "notes": ["Charges from +1 to −1 were calculated, in a supercell of 48 atoms whose images lie 10.1 Å apart. There, at one mean-value k-point, away from Γ, VASP relaxed 13 defect structures with PBEsol, and then, with r²SCAN+rVV10, the best at each charge that the defect held. A relaxation stops, often at its first step in the second functional, once it is predicted to gain under 4 meV more in the first or 8 meV in the second, and that gain is counted. One that runs out of steps may have up to 50 meV left. The size correction (after Kumagai and Oba) uses a static permittivity of 16.3 to 17.8 by axis.", "Only the nearest neighbours are listed, so longer bonds may be left out.", "The remaining notes are on the crystal's structure and ground state.", "r²SCAN+rVV10 puts Cu's and Ag's filled d levels too high, so such a compound's gap is typically 0.6 to 1.1 eV too narrow, and can close."], "caution": "Some of these results are doubtful; see the notes after them.", "values": {"host_band_gap_eV": 1.45, "stable_charges": [1, 0], "transition_levels": [{"charges": "+1/0", "above_valence_band_eV": 1.43, "below_conduction_band_eV": 0.02, "kind": "shallow donor"}], "formation_energy_with_fermi_level_at_valence_band_top_eV": {"+1": 1.06, "0": 2.48, "-1": 4.34}, "formation_energy_with_fermi_level_in_mid_gap_eV": 1.78, "growth_for_these_energies": {"favours_the_defect": "most", "chemical_potentials_from_elements_at_0_K_eV": {"Sr": -4.01, "Ag": 0.0}, "in_equilibrium_with": ["elemental Ag", "solid Ag₂Te from the Materials Project", "solid Y₂Te₃ from the Materials Project", "solid SrYAgTe₃ from OQMD"]}}, "structure": {"cell": {"a": 7.114, "c": 4.633}, "sites": [["Ag", "2a", 0, 0, 0], ["Y", "2c", 0, 0.5, 0.2001], ["Te", "4e", 0.2026, 0.7026, 0.7129]], "relaxed_in": "r²SCAN+rVV10", "starting_structure": "a calculated one from the Materials Project"}, "ground_state": {"method": "r²SCAN+rVV10", "program": "our DFT code", "energy_above_hull_meV_per_atom": 2, "magnetic_order": "none"}, "notes_on_the_results": {"notes": ["Aligned by the mean electrostatic potential, HSE06's valence-band top lies 0.23 eV below r²SCAN+rVV10's, and its conduction-band bottom 0.15 eV above r²SCAN+rVV10's, whose gap is 1.06 eV with the supercell's settings. These values leave out spin–orbit coupling, which narrows the ground state's gap by 0.03 eV. Unless it is said below, a deep level stays put while those edges move, so its depth changes by that edge's shift.", "The level (+1/0) is shallow: no deeper state of its electron was found by a search that began in PBEsol, and a hydrogen-like model with a calculated band mass of 0.46 free-electron masses binds it by roughly 0.021 eV. No negative state was found to be stable in the gap (though the crossing (+1/−1) lies only 0.19 eV inside the conduction band).", "At a charge of +1, it has 6 Te at 3.05 to 3.40 Å and 1 Ag at 3.71 Å, where Ag had 4 Te at 2.88 Å, and lies 0.9 Å off the site.", "At a charge of −1 it or the atoms near it can rearrange, but the best such structure that was found misses being stable by 0.41 eV where it comes nearest: it has 6 Te at 3.05 to 3.39 Å and 1 Ag at 3.69 Å, where Ag had 4 Te at 2.88 Å, and lies 0.9 Å off the site.", "These energies put the crystal 2 meV per atom above its competing phases of other formulas, which is within the functional's error, so it is taken as level with them, which narrows the chemical potentials' range or fixes them.", "At a charge of −1 the extra electrons spread widely from each of the search's usual starting structures that settled in PBEsol, whose conduction band lies too low. So four distorted starting structures were relaxed again at a k-point where that band lies 0.35 eV higher. None gave a settled structure with those electrons localised in the gap. A DX centre isn't ruled out.", "The remaining notes are on the crystal's structure and ground state.", "Only estimates put some other structures of this formula higher, so one may still be lower. They rest on stored DFT results in our DFT code's r²SCAN, shifted by a fit to the scale of our DFT code's r²SCAN+rVV10. Only the shift depends on structures that a learned potential relaxed."]}, "run_times": {"this_property": ["Our DFT code, r²SCAN single point, 2 runs (8 atoms): 10 s (48 k-points) and 25 s (160 k-points) on 4 vCPUs.", "Our DFT code, r²SCAN single point with band energies, 5 runs (8 atoms): from 9 s (48 k-points, bands at 6 k-points) to 16 s (48 k-points, bands at 46 k-points) on 4 vCPUs, summing to 64 s.", "Our DFT code, HSE06 single point with band energies (8 atoms, 64 k-points, bands at 2 k-points): 65 s on 16 vCPUs (AMD EPYC).", "Our DFT code, r²SCAN DFPT Γ-point phonons, permittivity and Born charges with their ground state (8 atoms, 90 k-points, further k-points of its own for the field's response): 65 s on 16 vCPUs (AMD EPYC).", "pydefect, finite-size charge corrections, 12 runs: 2 to 3 s each on 4 vCPUs (AMD EPYC), summing to 25 s.", "Its runs, timed or not, include those on the perfect crystal, and any on an element, but not those behind its hull of competing phases."]}}